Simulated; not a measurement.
{"formula": "Bi2S3", "space_group": "Pnma", "property": "the optical frequencies, with the atoms that move in each", "method": {"name": "lattice dynamics at Γ, starting from the crystal as relaxed in r²SCAN-L", "program": "VASP 6.6.1", "run_in": "r²SCAN-L", "as_run": ["VASP calculated the vibrations at Γ from displacements in r²SCAN-L, for the relaxed crystal."], "in_general": "The harmonic frequencies at the zone centre of the primitive cell are calculated in the ground state's own method and magnetic order, for a metal or an insulator. They leave out the longitudinal shift, anharmonicity and the rest of the zone, so they can't show that a crystal is stable. Against 15 or more crystals' measurements, r²SCAN's and HSE06's highest frequency was typically 2 or 3% off, more if soft. Our DFT code gives the force constants, or VASP the forces on displaced atoms, from which our own scripts take them. The scripts impose the crystal's symmetry and the acoustic sum rule, and find the modes."}, "notes": ["VASP calculated the vibrations at Γ from displacements in r²SCAN-L, for the relaxed crystal."], "caution": "Some of these results are doubtful; see the notes after them.", "structure": {"cell": {"a": 11.62, "b": 4.007, "c": 11.182}, "sites": [["Bi", "4c", 0.0179, 0.25, 0.1735], ["Bi", "4c", 0.3435, 0.25, 0.9668], ["S", "4c", 0.0478, 0.25, 0.6281], ["S", "4c", 0.2105, 0.25, 0.3085], ["S", "4c", 0.3789, 0.25, 0.5568]], "relaxed_in": "r²SCAN-L", "starting_structure": "a measured one from the Crystallography Open Database"}, "values": {"lowest_optical_vibration_at_Γ_in_cm⁻¹": 14, "highest_vibration_at_Γ_without_the_longitudinal_shift_in_cm⁻¹": 299}, "notes_on_the_results": {"notes": ["Optical vibrations at Γ in cm⁻¹, each with the element that has the largest share of its kinetic energy: 14 (85% Bi), 27 (92% Bi), 30 (97% Bi), 32 (93% Bi), 33 (97% Bi), 40 (95% Bi), 40 (86% Bi), 43 (95% Bi), 44 (95% Bi), 48 (95% Bi), 48 (86% Bi), 48 (96% Bi), 55 (87% Bi), 58 (92% Bi), 72 (75% Bi), 74 (91% Bi), 74 (72% Bi), 77 (87% Bi), 85 (91% Bi), 96 (94% Bi), 98 (82% S), 101 (91% Bi), 109 (86% S), 112 (68% S), 124 (82% S), 165 (99% S), 168 (98% S), 168 (97% S), 172 (99% S), 180 (95% S), 182 (96% S), 185 (89% S), 187 (84% S), 194 (96% S), 199 (96% S), 199 (96% S), 204 (95% S), 209 (99% S), 209 (98% S), 219 (90% S), 221 (90% S), 221 (98% S), 223 (98% S), 225 (94% S), 236 (94% S), 237 (98% S), 238 (93% S), 241 (90% S), 256 (93% S), 263 (97% S), 269 (92% S), 269 (95% S), 275 (94% S), 275 (90% S), 280 (93% S), 285 (91% S), 299 (90% S). In a polar crystal these are the transverse frequencies.", "The lowest frequency is too near zero to tell whether the crystal would distort, since for such a vibration a real one under 20 cm⁻¹ can't be told from an imaginary one.", "Each element's frequency in cm⁻¹, if one of its atoms moved in every primitive cell, all in step, with the other atoms held, as a root mean square over sites and directions: Bi 86 and S 210. The root mean square of all the frequencies at Γ, with the three acoustic ones as zero, is 172 cm⁻¹."], "on_the_method": {"caveats": ["The lowest frequency is too near zero to tell whether the crystal would distort, since for such a vibration a real one under 20 cm⁻¹ can't be told from an imaginary one."]}}, "run_times": {"this_calculation": ["VASP, r²SCAN-L forces in one displaced cell for Γ phonons, 20 runs (20 atoms, 32 k-points): 5.2 to 15 min each on 16 vCPUs, summing to 2.8 h."]}}